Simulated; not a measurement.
{"material": "amorphous Zn₇₁In₂₉ oxide", "family": "amorphous oxide semiconductors", "design": {"base": "Zn", "second": "In", "second_percent": 29, "third": null, "third_percent": 0, "fourth": null, "fourth_percent": 0}, "nominal_atomic_percent": {"In": 13.52, "O": 53.38, "Zn": 33.1}, "method": "The learned potential PET-MAD-S 1.6 cooled 6 melts of about 103 atoms (starting temperature 2900 to 3400 K) at 63 to 76 K/ps, with its pressure corrected to DFT's, to 45% of their starting temperature, and then to 300 K in a few ps. r²SCAN+rVV10 then relaxed each glass's atoms and volume at 0 K. Springs kept the hot anions from pairing. So fast a quench leaves more disorder than a real glass has, and the composition may really crystallise or unmix. VASP then calculated the cells in r²SCAN+rVV10 at one k-point, without spin. A cell counts as relaxed if no force is over 0.15 eV/Å. A learned potential proposes how the ions follow a strain or a field, and directions in which it slides are pinned. That can leave one cell's modulus a fifth too high. The moduli are Voigt's averages, an upper bound. Neighbours are counted within 1.32 times the cation's usual distance to its three nearest anions, and their means are over the cations. The mean bond length averages each kind of bond's median. The formation energy is from the elements' crystals and molecules, whose runs had their own cutoff and k-meshes, with no correction. The electrons' responses are plain r²SCAN's. ε∞ is from our DFT code, by perturbation theory on a 3×3×3 mesh, with the cells as VASP had relaxed them. The ions' part of κ is VASP's, with Born charges from a finite field at one k-point. The spectrum is VASP's, of independent electrons on a 3×3×3 mesh, with the empty bands raised by HSE06's shift. Tauc's line is fitted where α is 30,000 to 200,000 per cm, and no gap is given where it ends well below the cells' lowest transitions. The index is at 633 nm, from our DFT code's ε∞, with that spectrum's dispersion.", "check_against_measurements": {"summary": "Against measurements on dense films and bulk glasses of oxides and oxynitrides, this method's mean error, and its root-mean-square error in a change, were: density 1% low and 5% (45 cases); Young's modulus 18% low and 21% (29 cases); index 1% high and 3% (34 cases); dielectric constant κ 3% low and 37% (76 cases); Tauc gap 13% low and 23% (31 cases, and 1 with no value). Over amorphous materials of all sorts, they were 1% high and 2% for 50 bond lengths, and 1% high and 13% for 53 coordination numbers. No formation energy or thermal conductivity was compared. Those cases had ε∞ from VASP's finite field at one k-point, so the index and κ with our DFT code's ε∞ haven't been compared with measurements.", "properties": {"density": {"bar": "met", "least_change_taken_as_resolved": "12%"}, "Young's modulus": {"bar": "missed, with an error in a change of 21% (23% among films), against a bar of 11% and 64% for predicting no change", "least_change_taken_as_resolved": "26%"}, "refractive index": {"bar": "missed, with an error in a change of 4.1% among films, against a bar of 3.5% and 19% for predicting no change", "least_change_taken_as_resolved": "7%"}, "dielectric constant κ": {"bar": "missed, with an error in a change of 37% (45% among films), against a bar of 15% and 90% for predicting no change", "least_change_taken_as_resolved": "57%"}, "mean bond length": {"bar": "missed, with an error in a change of 2.7% among films, against a bar of 2% and 22% for predicting no change", "least_change_taken_as_resolved": "4%"}, "mean coordination number": {"bar": "missed, with an error in a change of 13% (15% among films), against a bar of 10% and 69% for predicting no change", "least_change_taken_as_resolved": "17%"}}}, "density_g_per_cm3": {"mean": 6.103, "standard_error": 0.034, "cells": 6}, "youngs_modulus_gpa": {"mean": 101.159, "standard_error": 1.876, "cells": 6}, "refractive_index": {"mean": 2.255, "standard_error": 0.016, "cells": 4}, "static_dielectric_constant": {"mean": 13.578, "standard_error": 0.486, "cells": 4}, "mean_coordination": {"mean": 4.531, "standard_error": 0.034, "cells": 6}, "mean_bond_length_angstrom": {"mean": 2.046, "standard_error": 0.003, "cells": 6}, "formation_energy_ev_per_atom": {"mean": -1.609, "standard_error": 0.005, "cells": 6}, "reuss_lower_bound_on_youngs_modulus_gpa": 95.828, "neighbours": {"In": {"O": {"number": 5.464, "median_distance_angstrom": 2.161}}, "O": {"In": {"number": 1.391, "median_distance_angstrom": 2.161}, "Zn": {"number": 2.564, "median_distance_angstrom": 1.984}}, "Zn": {"O": {"number": 4.147, "median_distance_angstrom": 1.984}}}, "notes_on_the_results": {"remarks": ["HSE06's highest filled and lowest empty levels at Γ, which may be a defect's, lie 1.98, 2.15, 2.13, 2.11 eV apart in the cells. It puts the six levels on each side of the gap 1.20 eV further apart, on average, than r²SCAN does.", "No Tauc gap is given, since the fitted line ends below the cells' lowest transitions.", "The cells' own indices are 2.296, 2.248, 2.256, 2.221, and those cells' mean density is 6.073 g/cm³.", "These cells' mean spectrum absorbs at the index's wavelength (α is about 2,000 cm⁻¹), so that figure is the real part."]}, "run_times": ["melt and quench on the learned potential PET-MAD-S 1.6, 6 runs (103 atoms): 2,245 to 2,975 s each on 16 vCPUs (AMD EPYC, Intel Xeon).", "r²SCAN response to a field in our DFT code, 4 runs (103 atoms): 31 to 36 s each on one H100."]}